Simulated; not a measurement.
{"material": "Mo₃Os on SiGe(110)", "family": "metallic compounds on silicon and germanium", "design": {"semiconductor": "SiGe", "face": "(110)", "contact": "Mo3Os"}, "name": "Mo₃Os on SiGe(110)", "semiconductor": "SiGe", "semiconductor_face": "(110)", "contact": "Mo3Os", "contact_structure": "relaxed from COD 1538575", "contact_space_group": "Pm-3n", "spin": "none, so any magnetic order is left out", "terminating_element": null, "segregated_element": null, "method": "Periodic cells of alternating semiconductor and contact, each with two interfaces and its own orientation of the contact, which takes the strain. The learned potential PET-MAD chose each cell's endings and arrangement. Our DFT code then relaxed all but the semiconductor's middle in r²SCAN (PAW, 480 eV). A barrier joins r²SCAN's Fermi level to the bulk's HSE06 band edges through the electrostatic potential in that middle, with spin–orbit coupling in the valence edge. It and the interface energy are means of the cell's two interfaces. The interface energy is against the bulk semiconductor and the strained contact, whose strain energy is the learned potential's, at the chemical potentials given, which are in the middle of any range that is left free, and against the pure element for any added atoms. That with no reservoir has each cell at the potentials that favour it least, of those that the two crystals allow. A relaxation has settled once its forces are under 0.12 eV/Å and the next step promises under 0.03 eV, or once they are under 0.35 eV/Å and two steps have gained under 0.03 eV.", "check_against_measurements": {"summary": "This method failed its comparison with measurements on such contacts. Against published barriers of 12 compound contacts on Si and Ge, half of them sputtered nitrides and most with one reading, it was 0.30 eV off (root mean square). The difference between two contacts was 0.36 eV off, which is worse than the 0.26 eV of predicting none, and had the right sign in only 7 of 18 pairs that differ by 0.2 eV or more. Three of the nitrides, including the worst miss, had an amorphous layer at the interface, which the calculation lacks, but it fails without them too. SiGe and interface energies are unchecked. So these values are this method's, and aren't known to be a real contact's.", "properties": {}}, "notes": ["with one cell, the barrier is that of the arrangement found, and another search could give a different one", "every interface is clean and at 0 K; the search lets the outer 3 to 4 Å of each crystal mix, which for a reactive metal can take up most or all of the contact, as that may be only 11 Å thick", "the search is short and can miss the lowest arrangement, and the barriers have no image lowering or band bending", "the k-mesh is shifted to leave out the zone's centre, so states at a band's very edge aren't sampled; a negative barrier means that the Fermi level lies in the band, and its size is rough", "VASP supplied the band edges' small steps from the k-mesh to the true extrema, and the spin–orbit shift", "SiGe is an ordered crystal, which stands for the alloy with equal parts"], "electron_barrier_eV": 0.76, "hole_barrier_eV": 0.27, "hse06_band_gap_eV": 1.03, "interface_energy_J_per_m2": 0.81, "interface_energy_with_no_reservoir_J_per_m2": 0.82, "values_are": "means over the cells", "cells_without_a_result": 0, "barrier_standard_error_eV": 0.14, "barrier_standard_error_is": "from the 0.14 eV by which such a contact's cells usually scatter", "chemical_potentials_against_the_elements_eV": {"Si": 0.01, "Ge": 0.01, "Mo": 0.01, "Os": 0.0}, "cells": [{"contact_face": "(110)", "contact_strains_percent": [-3.4, -3.4], "area_angstrom2": 65.2, "formula": "Ge40Mo50Os13Si40", "electron_barrier_eV": 0.76, "hole_barrier_eV": 0.27, "interface_energy_J_per_m2": 0.81, "rough_electron_barriers_at_the_semiconductors_upper_and_lower_faces_from_the_field_in_its_middle_eV": [0.69, 0.83], "k_mesh": [4, 4, 1], "largest_force_eV_per_angstrom": 0.099, "relaxation_settled": true, "thickest_mixed_layer_angstrom": 1.2, "contact_atoms": 63, "contact_atoms_over_3.6_angstrom_from_the_semiconductors": 36, "structure_from_the_learned_potential": {"lattice_angstrom": [[3.921, 5.545, 0.0], [-7.841, 5.545, 0.0], [-3.665, -0.292, 39.601]], "species": ["Os", "Os", "Os", "Os", "Mo", "Mo", "Mo", "Mo", "Mo", "Mo", "Mo", "Mo", "Mo", "Mo", "Mo", "Mo", "Si", "Si", "Si", "Ge", "Si", "Mo", "Os", "Si", "Ge", "Ge", "Ge", "Si", "Ge", "Si", "Ge", "Si", "Ge", "Si", "Ge", "Si", "Ge", "Si", "Ge", "Si", "Si", "Si", "Ge", "Ge", "Ge", "Si", "Si", "Si", "Ge", "Ge", "Ge", "Si", "Si", "Si", "Ge", "Ge", "Ge", "Si", "Si", "Si", "Ge", "Ge", "Ge", "Si", "Si", "Si", "Ge", "Ge", "Ge", "Si", "Si", "Si", "Ge", "Ge", "Ge", "Si", "Si", "Si", "Ge", "Ge", "Ge", "Ge", "Ge", "Si", "Si", "Si", "Ge", "Si", "Si", "Ge", "Ge", "Ge", "Si", "Mo", "Si", "Ge", "Ge", "Si", "Ge", "Mo", "Mo", "Mo", "Mo", "Mo", "Mo", "Mo", "Mo", "Mo", "Mo", "Mo", "Mo", "Os", "Os", "Os", "Os", "Mo", "Mo", "Mo", "Mo", "Mo", "Mo", "Mo", "Mo", "Mo", "Mo", "Mo", "Mo", "Os", "Os", "Os", "Os", "Mo", "Mo", "Mo", "Mo", "Mo", "Mo", "Mo", "Mo", "Mo", "Mo", "Mo", "Mo"], "cartesian_positions_angstrom": [[-1.946, 8.95, -16.922], [1.946, 6.16, -16.893], [-5.919, 7.534, -16.879], [-1.988, 4.736, -16.869], [-4.415, 5.476, -15.999], [-7.349, 5.483, -16.001], [-3.439, 2.689, -15.999], [-0.539, 2.665, -15.961], [-3.913, 8.283, -15.165], [-1.995, 6.828, -15.14], [1.967, 4.091, -15.096], [-0.026, 5.436, -15.083], [-5.409, 4.051, -14.197], [-6.366, 6.936, -14.154], [-1.544, 1.176, -14.121], [-2.491, 4.115, -14.056], [-0.057, 7.54, -13.568], [-3.865, 10.35, -13.498], [-0.087, 3.32, -13.481], [-4.038, 6.257, -13.334], [-1.246, 5.689, -12.604], [-2.376, 8.022, -12.436], [1.056, 5.046, -12.332], [1.683, 2.691, -11.896], [-2.043, 2.341, -11.849], [-4.209, 3.955, -11.715], [-4.167, 9.493, -11.257], [0.102, 5.487, -10.067], [-1.932, 6.926, -10.033], [-3.927, 5.547, -9.864], [-5.931, 6.916, -9.825], [3.891, 5.559, -9.583], [1.951, 6.937, -9.58], [-1.948, 8.229, -7.938], [0.046, 4.208, -7.961], [-5.891, 8.294, -7.851], [-3.977, 4.18, -7.872], [-1.956, 2.903, -7.777], [-3.896, 9.63, -7.734], [-3.934, 5.543, -5.892], [-7.84, 5.544, -5.849], [0.015, 5.541, -5.93], [-1.952, 6.922, -5.911], [-5.888, 6.931, -5.874], [1.968, 6.951, -5.885], [-1.96, 8.317, -3.921], [-5.881, 8.317, -3.921], [-1.96, 2.772, -3.921], [-3.921, 4.158, -3.921], [-3.921, 9.703, -3.921], [0.0, 4.158, -3.921], [-3.921, 5.545, -1.96], [0.0, 0.0, -1.96], [0.0, 5.545, -1.96], [-1.96, 6.931, -1.96], [-5.881, 6.931, -1.96], [1.96, 6.931, -1.96], [-1.96, 8.317, 0.0], [-5.881, 8.317, 0.0], [-1.96, 2.772, 0.0], [-3.921, 4.158, 0.0], [-3.921, 9.703, 0.0], [0.0, 4.158, 0.0], [-3.921, 5.545, 1.96], [-7.841, 5.545, 1.96], [0.0, 5.545, 1.96], [-1.96, 6.931, 1.96], [-5.881, 6.931, 1.96], [1.96, 6.931, 1.96], [-1.96, 8.317, 3.921], [1.96, 2.772, 3.921], [-1.96, 2.772, 3.921], [-3.921, 4.158, 3.921], [-3.921, 9.703, 3.921], [0.0, 4.158, 3.921], [-3.93, 5.502, 5.947], [-7.851, 5.587, 5.815], [0.006, 5.545, 5.888], [-1.967, 6.893, 5.865], [-5.872, 6.925, 5.887], [1.948, 6.969, 5.925], [-3.923, 9.637, 7.649], [-0.004, 4.182, 7.865], [-5.902, 8.334, 7.829], [-1.953, 2.776, 7.949], [-1.981, 8.257, 7.838], [-3.949, 4.126, 7.975], [-3.885, 10.998, 9.574], [0.079, 5.594, 9.802], [-1.964, 6.883, 9.844], [-1.86, 1.462, 9.984], [-5.879, 7.07, 9.903], [-4.057, 5.439, 10.09], [-2.209, 9.215, 11.022], [-4.705, 9.394, 11.205], [-3.753, 2.955, 11.898], [0.14, 4.402, 11.876], [-3.618, 7.331, 12.103], [0.309, 0.412, 12.128], [-1.407, 2.286, 12.582], [1.761, 2.465, 12.589], [-2.265, 5.22, 12.704], [-5.07, 5.145, 12.728], [2.165, 5.134, 13.621], [-1.704, 7.944, 13.72], [-3.648, 9.36, 13.718], [0.202, 6.504, 13.737], [-3.168, 3.814, 14.487], [-0.289, 3.718, 14.475], [-4.173, 6.588, 14.586], [0.769, 1.051, 14.602], [-1.716, 1.704, 15.393], [2.182, 3.096, 15.425], [-1.745, 5.823, 15.455], [-5.606, 4.509, 15.479], [0.723, 5.146, 16.327], [-3.181, 7.955, 16.362], [-0.241, 7.936, 16.372], [3.656, 5.183, 16.35], [-1.728, 3.767, 17.241], [-5.635, 6.567, 17.286], [0.235, 2.399, 17.265], [-3.675, 5.174, 17.275], [1.705, 6.548, 18.147], [-2.211, 9.338, 18.178], [-1.229, 6.558, 18.162], [2.692, 3.782, 18.155], [0.231, 4.481, 19.067], [-3.678, 7.25, 19.088], [-3.679, 3.09, 19.091], [0.236, 0.324, 19.072], [-1.235, 2.395, 19.99], [-5.152, 5.166, 20.007], [-2.216, 5.158, 19.997], [1.708, 2.401, 19.981], [0.237, 6.558, 20.9], [-3.677, 9.338, 20.885], [2.199, 5.175, 20.887], [-1.721, 7.941, 20.888], [-0.256, 3.782, 21.799], [-4.174, 6.547, 21.81], [-3.19, 3.785, 21.843], [0.729, 1.016, 21.798]]}, "structure_relaxed_in_r2scan": {"lattice_angstrom": [[3.921, 5.545, 0.0], [-7.841, 5.545, 0.0], [-3.678, -0.247, 39.581]], "species": ["Os", "Os", "Os", "Os", "Mo", "Mo", "Mo", "Mo", "Mo", "Mo", "Mo", "Mo", "Mo", "Mo", "Mo", "Mo", "Si", "Si", "Si", "Ge", "Si", "Mo", "Os", "Si", "Ge", "Ge", "Ge", "Si", "Ge", "Si", "Ge", "Si", "Ge", "Si", "Ge", "Si", "Ge", "Si", "Ge", "Si", "Si", "Si", "Ge", "Ge", "Ge", "Si", "Si", "Si", "Ge", "Ge", "Ge", "Si", "Si", "Si", "Ge", "Ge", "Ge", "Si", "Si", "Si", "Ge", "Ge", "Ge", "Si", "Si", "Si", "Ge", "Ge", "Ge", "Si", "Si", "Si", "Ge", "Ge", "Ge", "Si", "Si", "Si", "Ge", "Ge", "Ge", "Ge", "Ge", "Si", "Si", "Si", "Ge", "Si", "Si", "Ge", "Ge", "Ge", "Si", "Mo", "Si", "Ge", "Ge", "Si", "Ge", "Mo", "Mo", "Mo", "Mo", "Mo", "Mo", "Mo", "Mo", "Mo", "Mo", "Mo", "Mo", "Os", "Os", "Os", "Os", "Mo", "Mo", "Mo", "Mo", "Mo", "Mo", "Mo", "Mo", "Mo", "Mo", "Mo", "Mo", "Os", "Os", "Os", "Os", "Mo", "Mo", "Mo", "Mo", "Mo", "Mo", "Mo", "Mo", "Mo", "Mo", "Mo", "Mo"], "cartesian_positions_angstrom": [[-1.955, 8.924, -16.932], [1.963, 6.124, -16.891], [-5.892, 7.532, -16.86], [-1.962, 4.716, -16.871], [-4.383, 5.488, -15.98], [-7.336, 5.438, -15.98], [-3.45, 2.657, -15.964], [-0.518, 2.633, -15.924], [-3.906, 8.264, -15.082], [-1.98, 6.811, -15.115], [1.998, 4.072, -15.032], [-0.007, 5.417, -15.074], [-5.348, 4.052, -14.191], [-6.368, 6.915, -14.099], [-1.53, 1.115, -14.058], [-2.481, 4.093, -14.026], [-0.03, 7.499, -13.513], [-3.801, 10.311, -13.455], [-0.09, 3.282, -13.441], [-4.048, 6.218, -13.296], [-1.28, 5.694, -12.624], [-2.353, 7.989, -12.445], [0.998, 5.063, -12.32], [1.706, 2.733, -11.872], [-2.084, 2.41, -11.83], [-4.237, 3.918, -11.664], [-4.139, 9.481, -11.237], [0.087, 5.504, -10.039], [-1.94, 6.93, -10.015], [-3.941, 5.559, -9.847], [-5.936, 6.935, -9.826], [3.897, 5.567, -9.579], [1.947, 6.922, -9.566], [-1.962, 8.247, -7.926], [0.034, 4.214, -7.946], [-5.903, 8.301, -7.843], [-3.984, 4.183, -7.854], [-1.964, 2.905, -7.764], [-3.913, 9.642, -7.727], [-3.937, 5.552, -5.884], [-7.845, 5.548, -5.84], [0.007, 5.544, -5.924], [-1.956, 6.926, -5.909], [-5.893, 6.933, -5.874], [1.96, 6.949, -5.88], [-1.96, 8.317, -3.921], [-5.881, 8.317, -3.921], [-1.96, 2.772, -3.921], [-3.921, 4.158, -3.921], [-3.921, 9.703, -3.921], [0.0, 4.158, -3.921], [-3.921, 5.545, -1.96], [0.0, 0.0, -1.96], [0.0, 5.545, -1.96], [-1.96, 6.931, -1.96], [-5.881, 6.931, -1.96], [1.96, 6.931, -1.96], [-1.96, 8.317, 0.0], [-5.881, 8.317, 0.0], [-1.96, 2.772, 0.0], [-3.921, 4.158, 0.0], [-3.921, 9.703, 0.0], [0.0, 4.158, 0.0], [-3.921, 5.545, 1.96], [-7.841, 5.545, 1.96], [0.0, 5.545, 1.96], [-1.96, 6.931, 1.96], [-5.881, 6.931, 1.96], [1.96, 6.931, 1.96], [-1.96, 8.317, 3.921], [1.96, 2.772, 3.921], [-1.96, 2.772, 3.921], [-3.921, 4.158, 3.921], [-3.921, 9.703, 3.921], [0.0, 4.158, 3.921], [-3.936, 5.492, 5.948], [-7.834, 5.578, 5.819], [0.016, 5.536, 5.879], [-1.964, 6.867, 5.843], [-5.866, 6.928, 5.887], [1.958, 6.959, 5.914], [-3.883, 9.619, 7.644], [0.012, 4.17, 7.844], [-5.873, 8.329, 7.828], [-1.929, 2.756, 7.928], [-1.961, 8.208, 7.812], [-3.942, 4.089, 7.982], [-3.887, 10.983, 9.566], [0.076, 5.597, 9.776], [-1.996, 6.837, 9.835], [-1.86, 1.454, 9.974], [-5.896, 7.059, 9.918], [-4.061, 5.41, 10.108], [-2.258, 9.224, 10.996], [-4.734, 9.413, 11.212], [-3.747, 3.032, 11.84], [0.11, 4.397, 11.855], [-3.632, 7.397, 12.098], [0.293, 0.436, 12.099], [-1.435, 2.28, 12.54], [1.741, 2.481, 12.578], [-2.279, 5.31, 12.633], [-5.093, 5.198, 12.692], [2.168, 5.192, 13.637], [-1.691, 7.991, 13.694], [-3.66, 9.415, 13.723], [0.212, 6.558, 13.699], [-3.174, 3.827, 14.438], [-0.29, 3.778, 14.438], [-4.165, 6.639, 14.573], [0.73, 1.083, 14.571], [-1.734, 1.738, 15.428], [2.176, 3.136, 15.44], [-1.733, 5.872, 15.444], [-5.609, 4.539, 15.464], [0.711, 5.158, 16.341], [-3.184, 7.979, 16.368], [-0.24, 7.983, 16.357], [3.666, 5.21, 16.359], [-1.714, 3.81, 17.224], [-5.628, 6.6, 17.235], [0.233, 2.436, 17.224], [-3.665, 5.201, 17.227], [1.702, 6.585, 18.148], [-2.208, 9.36, 18.182], [-1.231, 6.595, 18.169], [2.71, 3.814, 18.188], [0.243, 4.504, 19.067], [-3.671, 7.269, 19.096], [-3.684, 3.109, 19.073], [0.233, 0.349, 19.054], [-1.236, 2.413, 19.993], [-5.155, 5.198, 19.976], [-2.219, 5.17, 19.964], [1.698, 2.412, 19.949], [0.241, 6.584, 20.903], [-3.681, 9.366, 20.915], [2.204, 5.215, 20.907], [-1.717, 7.966, 20.921], [-0.247, 3.821, 21.774], [-4.167, 6.575, 21.794], [-3.192, 3.807, 21.837], [0.735, 1.034, 21.776]]}}], "run_times": ["structure search with the learned potential PET-MAD (143 atoms): 620 s on 16 vCPUs (AMD EPYC).", "r²SCAN relaxation in our DFT code (143 atoms): 328 s on 16 vCPUs (AMD EPYC).", "r²SCAN single point in our DFT code (143 atoms): 757 s on 16 vCPUs (AMD EPYC)."]}